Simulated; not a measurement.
{"formula": "Sc3InAl2", "space_group": "P4/mmm", "property": "magnetic moments under pressure", "method": {"name": "r²SCAN, from cells of slightly less and more volume with the shape and atoms relaxed, at 0 K", "program": "dft", "known_error": "In our tests of r²SCAN on three strongly magnetic metals, the net moment's fall with pressure was within 12% of the measured one in two of them, but three times too small in YFe₂, and in 29 crystals whose d ln m/d ln V was 1 or more, another meta-GGA found no magnetic order in half, and typically differed by a factor of two in the rest."}, "caution": "The crystal's structure or ground state is in some doubt; see the notes after the results.", "structure": {"cell": {"a": 3.093, "c": 12.734}, "sites": [["Sc", "1a", 0, 0, 0], ["Sc", "2g", 0, 0, 0.3205], ["In", "1d", 0.5, 0.5, 0.5], ["Al", "2h", 0.5, 0.5, 0.1616]], "relaxed_in": "r²SCAN", "starting_structure": "a calculated one from the Alexandria database"}, "values": {"log_moment_slope_with_log_volume": 0.97, "hydrostatic_bulk_modulus_GPa": 77.9}, "ground_state": {"method": "r²SCAN", "program": "dft", "energy_above_hull_meV_per_atom": 8, "magnetic_order": "antiferromagnetic", "kind_of_order_is_decided_in_this_method": false}, "notes_on_the_results": {"notes": ["With 2% less and more volume (steps of 0.02 in ln V), and the shape and atoms relaxed, in the same magnetic order, the pressure changes by +1.62 and −1.49 GPa, which is a bulk modulus of 77.9 GPa. Each 1% of volume changes a by 0.36% and c by 0.28%.", "The integral of the spin density's size, which is 0.21 μB per atom, changes by −1.92% when squeezed and by +1.97% when stretched, so d ln m/d ln V is 0.97.", "The remaining notes are on the crystal's structure and ground state.", "The magnetic order is undecided, since the lowest states are too close to rank with confidence. DFT often gives a metal weak moments that the real one lacks, so this one's may not be real."]}, "run_times": {"this_property": ["r²SCAN relaxation in a fixed cell, 5 runs (12 atoms, 484 k-points, spin-polarised): from 12 s (1 step) to 18 s (2 steps) on 16 vCPUs (AMD EPYC), summing to 72 s."]}}